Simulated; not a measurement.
{"formula": "GdBi3O4Cl4", "space_group": "Pmm2", "property": "relaxed structure and formation energy", "method": {"name": "r²SCAN+rVV10", "program": "dft", "known_error": "On layered crystals in our tests, it missed measured formation enthalpies by 0.08 eV per atom and volumes by 1.9% on average. Its competing phases and elements may have used any of our builds. Put on one zero, their energies agreed within 0.13 meV per atom in nine of ten, but about one magnetic run in fifty ended in another state."}, "notes": ["A learned potential took the relaxation's first steps, and DFT finished it. No distortion of lower symmetry was looked for, except any that an order of spins or orbitals brings, so the crystal may be unstable against one.", "The values with spin–orbit coupling rest on a further run, with no atom moved and the spins started along c. All the others leave it out. In our tests on four compounds of Pb, formation energies lay 0.12 eV per atom below measured enthalpies on average without the coupling, and 0.03 below with it.", "The hull is built from a list of measured and predicted phases of these elements, in the same method. Most of those were relaxed by a learned potential and then loosely by DFT, which in a few left the potential's cell as it was.", "Without spin–orbit coupling, which lowers free atoms of Tl, Pb, Bi and Po, the cohesive energy is too high.", "A label such as Bi1 counts that element's sites, in the structure's order.", "Our list of phases has no other structure of this formula, so none was compared.", "Its gap is called direct or indirect in the zone of the magnetic cell, which is twice as large as the crystal's primitive cell and folds its bands.", "Without spin–orbit coupling, a wide gap in r²SCAN+rVV10 of an oxide of Bi is typically within about 10% of the measured edge of absorption.", "With spin–orbit coupling a gap in r²SCAN+rVV10 is usually too narrow, so it needn't be nearer the real one than the gap without.", "r²SCAN+rVV10 can choose the wrong magnetic order, or give one to a crystal that really has none."], "values": {"formation_energy_eV_per_atom": -2.003, "energy_above_hull_meV_per_atom": 0, "cohesive_energy_eV_per_atom": 4.38, "band_gap_eV": 3.2, "gap_is_direct": true, "least_direct_gap_eV": 3.2, "density_g_per_cm3": 7.48, "volume_Å3_per_atom": 18.3, "magnetic_order": "antiferromagnetic", "kind_of_order_is_decided_in_this_method": true, "net_moment_μB_per_formula_unit": 0.0, "formation_energy_with_spin_orbit_eV_per_atom": -1.885, "band_gap_with_spin_orbit_eV": 2.76, "dimensions_of_bonding": 3, "is_polar": true, "nearest_neighbours_Å": {"Bi–O": 2.26, "Gd–O": 2.34, "Gd–Cl": 2.91, "Bi–Cl": 3.07}, "neighbours": {"Gd": "4 O (2 at 2.34 and 2 at 2.35 Å) and 5 Cl (4 at 2.91 and 1 at 3.36 Å) [1 more Cl at 3.92 Å]", "Bi1": "4 O (2 at 2.26 and 2 at 2.27 Å) and 5 Cl (4 at 3.15 and 1 at 3.46 Å) [1 more Cl at 3.82 Å]", "Bi2": "4 O (1 at 2.27, 2 at 2.30 and 1 at 2.33 Å) and 4 Cl (2 at 3.07 and 2 at 3.09 Å) [1 more Cl at 3.53 Å]", "O1": "2 Bi at 2.27 Å and 2 Gd at 2.34 Å", "O2": "4 Bi (2 at 2.27 and 2 at 2.33 Å)", "O3": "3 Bi (1 at 2.26 and 2 at 2.30 Å) and 1 Gd at 2.35 Å", "Cl1": "4 Bi at 3.07 Å and 1 Gd at 3.36 Å", "Cl2": "5 Bi (4 at 3.09 and 1 at 3.46 Å)", "Cl3": "2 Gd at 2.91 Å and 2 Bi at 3.15 Å"}, "shortest_distances_of_other_pairs_Å": {"Bi–Bi": 3.68, "Gd–Bi": 3.71, "Gd–Gd": 3.87}, "lowest_mixture_of_other_formulas": [{"formula": "BiOCl", "space_group": "P4/nmm", "share_of_atoms": 0.75, "formation_energy_eV_per_atom": -1.504, "structure_is_from": "the Materials Project"}, {"formula": "GdOCl", "space_group": "P4/nmm", "share_of_atoms": 0.25, "formation_energy_eV_per_atom": -3.466, "structure_is_from": "the Materials Project"}], "energy_above_that_mixture_meV_per_atom": -8}, "structure": {"cell": {"a": 3.874, "b": 7.789, "c": 7.279}, "sites": [["Gd", "1a", 0, 0, 0], ["Bi", "1b", 0, 0.5, 0.0117], ["Bi", "2h", 0.5, 0.2466, 0.3459], ["O", "1c", 0.5, 0, 0.1792], ["O", "1d", 0.5, 0.5, 0.175], ["O", "2g", 0, 0.2533, 0.1755], ["Cl", "1a", 0, 0, 0.5387], ["Cl", "1b", 0, 0.5, 0.5359], ["Cl", "2h", 0.5, 0.2296, 0.8302]], "relaxed_in": "r²SCAN+rVV10", "before_relaxation": {"source": "a calculated one, made by putting other elements into a structure from the Materials Project or the Crystallography Open Database and relaxing it with the learned potential PET-OMat", "space_group": "Pmm2", "cell": {"a": 3.874, "b": 7.857, "c": 7.9}, "sites": [["Gd", "1a", 0, 0, 0], ["Bi", "1b", 0, 0.5, 0.0062], ["Bi", "2h", 0.5, 0.247, 0.3223], ["O", "1c", 0.5, 0, 0.1654], ["O", "1d", 0.5, 0.5, 0.1598], ["O", "2g", 0, 0.2542, 0.1596], ["Cl", "1a", 0, 0, 0.5002], ["Cl", "1b", 0, 0.5, 0.5041], ["Cl", "2h", 0.5, 0.2235, 0.8295]]}}, "notes_on_the_results": {"notes": ["The lowest orders that were compared lie within 1 meV per magnetic atom of each other, so in this method the crystal would order only below about 10 K, if at all, unless other pairs of spins couple more strongly.", "Through its 4 O and 5 Cl, Gd shares faces with 2 Gd and 2 Bi, edges with 4 Bi, and corners with 8 Bi. Through its 4 O and 5 Cl, Bi1 shares faces with 2 Gd and 2 Bi, edges with 4 Bi, and corners with 4 Gd and 4 Bi. Through its 4 O and 4 Cl, Bi2 shares faces with 4 Bi, edges with 2 Gd and 2 Bi, and corners with 2 Gd and 6 Bi.", "The crystal's strongest bonds, judged by their lengths, formed layers before its relaxation, and now form a three-dimensional network. A bond that joins them, Gd–Cl, has shortened from 3.95 to 3.36 Å.", "The formation energy is relative to ferromagnetic hcp Gd, rhombohedral Bi, O₂ molecules and Cl₂ molecules.", "The relaxed crystal is itself among the listed phases, one from our own calculations."]}, "run_times": {"relaxation_and_ground_state": ["r²SCAN+rVV10 single point, 19 runs (spin-polarised): from 9 s (12 atoms, 54 k-points, light settings) to 42 s (24 atoms, 36 k-points, light settings) on 4 vCPUs, summing to 6.2 min.", "r²SCAN+rVV10 relaxation, 3 runs (12 atoms, spin-polarised): from 26 s (200 k-points, 2 steps) to 1.7 min (40 k-points, 8 steps) on 4 vCPUs, summing to 2.8 min.", "r²SCAN+rVV10 relaxation, 4 runs (spin-polarised): from 8 s (12 atoms, 54 k-points, 3 steps) to 29 s (24 atoms, 96 k-points, 2 steps) on 16 vCPUs (AMD EPYC), summing to 73 s.", "r²SCAN+rVV10 single point with band energies (24 atoms, 96 k-points, bands at 36 k-points, spin-polarised): 87 s on 4 vCPUs (Intel Xeon 6975P-C).", "r²SCAN+rVV10 single point with band energies, 2 runs (24 atoms, spin-polarised): 11 s (3×3×3 k-mesh, bands at 12 k-points) and 41 s (96 k-points, bands at 4 k-points) on 16 vCPUs.", "r²SCAN+rVV10+SOC single point with band energies (24 atoms, 3×3×3 k-mesh, bands at 12 k-points): 2.1 min on 16 vCPUs (AMD EPYC).", "r²SCAN+rVV10+SOC single point with band energies (24 atoms, 3×3×3 k-mesh, with a search for the band edges over many further k-points): 47 s on one H100 GPU.", "Together these used 1.8 vCPU-hours and 47 s of an H100."]}}